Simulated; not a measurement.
{"formula": "Al4TiO8", "space_group": "C2/m", "property": "surface energy and band edges", "of": {"face": "(0 0 1)", "termination": "O, with Al at 0.68 Å beneath it as cut"}, "method": {"name": "r²SCAN on a slab, with HSE06 for the band edges that are marked so", "program": "dft", "known_error": "In our tests on ten faces, ionisation energies were on average 0.4 eV off in HSE06 and 0.8 in r²SCAN, and up to 1.1 and 1.7 too low (MgO), and seven faces' affinities 0.3 and 0.4 eV off on average, and up to 0.9 and 1.2; the surface energy is untested."}, "notes": ["The band edges are the crystal's own, and leave out the face's states in the gap.", "The cut breaks 23.3 Al–O (2.00 Å) bonds per nm², for the two new faces together.", "The slab is bare and stoichiometric. A learned potential (PET-OMat) chose its cut and starting positions, from which r²SCAN relaxed it, with its middle held. A reconstruction may have been missed.", "The remaining notes are on the crystal's structure and ground state.", "The gap in r²SCAN is typically 20 to 30% too narrow, by our tests."], "structure": {"cell": {"a": 11.724, "b": 2.935, "c": 9.248, "beta": 123.82}, "sites": [["Al", "4i", 0.238, 0, 0.6323], ["Al", "4i", 0.4631, 0, 0.2892], ["Ti", "2a", 0, 0, 0], ["O", "4i", 0.1047, 0, 0.6846], ["O", "4i", 0.1702, 0, 0.2259], ["O", "4i", 0.3564, 0, 0.5435], ["O", "4i", 0.439, 0, 0.0834]], "relaxed_in": "r²SCAN", "starting_structure": "a calculated one, made by putting other elements into a structure from the Materials Project or the Crystallography Open Database and relaxing it with the learned potential PET-OMat", "slab": {"atoms": 39, "thickness_A": 23.1, "surface_cell": {"a": 2.93, "b": 6.04, "gamma": 104.1}}}, "values": {"surface_energy_J_per_m2": 1.51, "ionisation_energy_eV": 8.69, "electron_affinity_eV": 5.79, "ionisation_energy_hse06_eV": 9.54, "electron_affinity_hse06_eV": 5.37, "gap_at_face_eV": 1.09, "filled_surface_states_above_valence_top_eV": 1.82, "tensile_surface_stress_averaged_over_directions_N_per_m": 1.7, "outer_atoms_move_out_from_slab_middle_A": {"O": -0.1}}, "ground_state": {"method": "r²SCAN", "program": "dft", "energy_above_hull_meV_per_atom": 21, "magnetic_order": "none"}, "run_times": {"this_property": ["The learned potential PET-OMat, first guess at the structure, which DFT may not use (13 atoms): 16 s on 4 vCPUs (Intel Xeon).", "The learned potential PET-OMat, screening and relaxations of candidate slabs, 3 runs (at most 128 atoms): from 70 s (1 face) to 6.3 min (14 faces) on 16 vCPUs (Intel Xeon), summing to 9.1 min.", "r²SCAN relaxation in a fixed cell, 8 runs (cell with vacuum): from 10 s (26 atoms, 18 k-points, 5 steps) to 1.9 min (156 atoms, 4 k-points, 7 steps) on 16 vCPUs (AMD EPYC), summing to 5.8 min.", "r²SCAN single point, 7 runs: from 9 s (13 atoms, 105 k-points) to 25 s (26 atoms, 28 k-points, cell with vacuum) on 4 vCPUs (AMD EPYC), summing to 1.8 min.", "r²SCAN single point, 8 runs (cell with vacuum): from 12 s (39 atoms, 21 k-points) to 65 s (156 atoms, 6 k-points) on 16 vCPUs (AMD EPYC), summing to 4.3 min.", "r²SCAN single point with band energies, 4 runs (cell with vacuum): from 16 s (39 atoms, 28 k-points, bands at 44 k-points) to 2.2 min (156 atoms, 6 k-points, bands at 14 k-points) on 16 vCPUs (AMD EPYC), summing to 4.8 min.", "r²SCAN single point with band energies, 2 runs (13 atoms, bands at 1 k-point): 6 s (54 k-points) and 10 s (108 k-points) on 4 vCPUs (AMD EPYC).", "HSE06 single point with band energies (13 atoms, 108 k-points, bands at 3 k-points): 19 s on 16 vCPUs (AMD EPYC).", "HSE06 single point, 2 runs (26 atoms, 10 k-points, cell with vacuum): 82 s to 1.7 min each on 16 vCPUs (AMD EPYC).", "HSE06 single point, 2 runs (104 atoms, 4 k-points, cell with vacuum): 26 to 37 min each on 32 vCPUs (AMD EPYC).", "Together these used 41 vCPU-hours.", "These runs were for 4 cuts of its faces together."]}}